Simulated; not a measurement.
{"formula": "ScAs3O9", "space_group": "Cc", "property": "Seebeck coefficient against doping and temperature", "of": {"carriers": "holes"}, "method": {"name": "Boltzmann equation at a constant relaxation time, on r²SCAN's bands with spin–orbit coupling", "program": "The DFT code and BoltzTraP2 26.3.1", "known_error": "In our only tests with gaps over 1 eV in r²SCAN, on three oxides and TiCoSb, whose gaps reach 2.2 eV, it fell short of all 14 measured coefficients, typically by a third."}, "notes": ["BoltzTraP2 interpolated the bands from 139 k-points that symmetry leaves distinct, and misses further points near the edges by about 1 meV.", "Each mass is that of one parabolic band with as many holes and the same conductivity or Seebeck coefficient.", "The values without an axis are for grains of all orientations side by side. In so low a symmetry the axes are the conductivity's principal ones, which are found anew at each doping and temperature.", "While one sign of carrier conducts, the coefficient depends on how the relaxation time changes with energy, and not on its length. The second set of values has scattering in proportion to the density of states, which in doped crystals missed measurements by more, nearly always falling short, and sometimes had the wrong sign.", "The highest power factor is sought among the dopings of 10¹⁷ to 10²¹ per cm³ that give the coefficient the carriers' own sign, and leave the Fermi level within 0.5 eV of the gap.", "Doping only moves the Fermi level in the static crystal's bands, which is crude at 10²¹ per cm³. Phonon drag and polarons are left out, and whether the crystal can be so doped or so heated isn't calculated.", "The remaining notes are on the crystal's structure and ground state.", "The gap in r²SCAN is typically 20 to 30% too narrow, by our tests."], "caution": "Some of these results are doubtful; see the notes after them.", "structure": {"cell": {"a": 14.098, "b": 6.803, "c": 10.083, "beta": 127.53}, "sites": [["Sc", "4a", 0, 0.2323, 0], ["As", "4a", 0.1373, 0.107, 0.8233], ["As", "4a", 0.2382, 0.4435, 0.7203], ["As", "4a", 0.3606, 0.0791, 0.6731], ["O", "4a", 0.0259, 0.1107, 0.8338], ["O", "4a", 0.1296, 0.0526, 0.1952], ["O", "4a", 0.1483, 0.3425, 0.7673], ["O", "4a", 0.1521, 0.3935, 0.0761], ["O", "4a", 0.2519, 0.2579, 0.6124], ["O", "4a", 0.2784, 0.0954, 0.0162], ["O", "4a", 0.3664, 0.488, 0.3941], ["O", "4a", 0.4019, 0.0255, 0.3474], ["O", "4a", 0.4621, 0.1721, 0.6605]], "relaxed_in": "r²SCAN", "starting_structure": "a calculated one from the Alexandria database"}, "values": {"net_doping_per_cm3": [1e+18, 1e+19, 1e+20, 1e+21], "seebeck_coefficient_microvolt_per_K": {"300 K": [728, 530, 332, 133], "600 K": [768, 570, 371, 168], "900 K": [796, 597, 399, 198]}, "seebeck_coefficient_with_scattering_by_density_of_states_microvolt_per_K": {"300 K": [684, 486, 291, 113], "600 K": [751, 552, 354, 155], "900 K": [782, 583, 385, 184]}, "seebeck_coefficient_by_axis_microvolt_per_K": {"best conducting": {"300 K": [740, 541, 343, 141], "600 K": [769, 571, 372, 167], "900 K": [790, 592, 393, 190]}, "second": {"300 K": [695, 497, 299, 105], "600 K": [760, 561, 363, 166], "900 K": [810, 612, 414, 219]}, "third": {"300 K": [707, 509, 311, 114], "600 K": [771, 573, 374, 178], "900 K": [814, 616, 418, 222]}}, "conductivity_over_relaxation_time_1e18_per_ohm_m_s": {"300 K": [0.0049, 0.049, 0.48, 4.1], "600 K": [0.0029, 0.029, 0.29, 2.5], "900 K": [0.0019, 0.019, 0.19, 1.7]}, "conductivity_over_relaxation_time_by_axis_1e18_per_ohm_m_s": {"best conducting": {"300 K": [0.011, 0.1, 1.0, 9.4], "600 K": [0.0065, 0.065, 0.65, 5.7], "900 K": [0.0042, 0.042, 0.42, 3.7]}, "second": {"300 K": [0.0027, 0.027, 0.26, 1.9], "600 K": [0.0013, 0.013, 0.13, 1.1], "900 K": [0.00088, 0.0088, 0.087, 0.78]}, "third": {"300 K": [0.0015, 0.015, 0.15, 1.1], "600 K": [0.00083, 0.0083, 0.082, 0.7], "900 K": [0.00057, 0.0057, 0.056, 0.51]}}, "fermi_level_below_the_valence_band_top_eV": {"300 K": [-0.16, -0.11, -0.04, 0.03], "600 K": [-0.38, -0.27, -0.15, -0.02], "900 K": [-0.62, -0.44, -0.26, -0.08]}, "conductivity_mass_in_electron_masses": {"300 K": [5.7, 5.7, 5.8, 6.8], "600 K": [9.7, 9.7, 9.9, 11], "900 K": [15, 15, 15, 17]}, "seebeck_mass_in_electron_masses": {"300 K": [6.2, 6.2, 6.1, 5.2], "600 K": [4.2, 4.2, 4.1, 3.6], "900 K": [3.5, 3.5, 3.4, 3.1]}, "highest_power_factor_over_relaxation_time_1e10_W_per_m_K2_s": {"300 K": 8.4, "600 K": 7.4, "900 K": 6.5}, "doping_at_that_power_factor_per_cm3": {"300 K": 5e+20, "600 K": 7e+20, "900 K": 1e+21}, "seebeck_coefficient_at_that_power_factor_microvolt_per_K": {"300 K": 190, "600 K": 203, "900 K": 201}, "gap_of_these_bands_eV": 4.15}, "ground_state": {"method": "r²SCAN", "program": "dft", "energy_above_hull_meV_per_atom": 20, "magnetic_order": "none"}, "notes_on_the_results": {"notes": ["The holes are so heavy that they may hop rather than move in bands, which the calculation assumes.", "The bands have a gap of 4.15 eV, against a gap of 4.15 eV without spin–orbit coupling.", "Within 0.3 eV of their top, the valence bands have maxima at a point near k = (0.5, 0, −0.58) (2 valleys), at the zone-boundary point k = (0, 0, 0.5) (one valley, in one spin–orbit branch, 0.10 eV lower), at the zone-boundary point k = (1, 0, −0.5) (one valley, in one spin–orbit branch, 0.15 eV lower), at a point near k = (0, 0, 0.32) (one valley, in one spin–orbit branch, 0.24 eV lower) and further off at other points. Here k is in the reciprocal axes of the conventional cell. Valleys with a barrier of under 15 meV between them count as one. Where the coupling parts the spins, a valley that is named for a point may lie beside it."]}, "run_times": {"this_property": ["r²SCAN+SOC single point with band energies, 3 runs (26 atoms, 30 k-points): from 44 s (bands at 12 k-points) to 3.9 min (bands at 132 k-points) on 16 vCPUs (Intel Xeon), summing to 5.5 min.", "BoltzTraP2, band interpolation and Boltzmann transport (26 atoms, 42 bands, 139 irreducible k-points): 12 s on 4 vCPUs (AMD EPYC).", "BoltzTraP2, band interpolation and search for valleys (26 atoms, 42 bands, 139 irreducible k-points): 4 s on 4 vCPUs (AMD EPYC).", "Together these used 89 vCPU-minutes."]}}